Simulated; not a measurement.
{"material": "monolayer GaSe on VSe₂", "family": "contacts to monolayer semiconductors", "design": {"channel": "GaSe", "contact": "VSe2", "face": null}, "system": "monolayer GaSe on VSe₂", "channel": "GaSe", "contact": "VSe₂", "contact_structure": "1T", "contact_face": "(0001)", "method": "One unstrained sheet on a slab of the contact, relaxed in r²SCAN+rVV10 by our DFT code, with 0.1 eV of Gaussian smearing, from a structure that the learned potential PET-MAD had chosen and relaxed. The free sheet's HSE06 band edges, with spin–orbit shifts from r²SCAN in VASP, are placed by the electrostatic potential at the sheet's innermost atoms. The values are the cells' weighted mean.", "check_against_measurements": {"summary": "Against published spectra of 18 monolayers on clean conductors (such as those of Bruix et al.), hole barriers were 0.20 eV off (root mean square, and 0.64 at worst), and the change from one channel to another 0.13 eV off, while three monolayer transistors' electron barriers (Xing et al. and Liu et al.) were 0.16 to 0.63 eV under the calculated ones. The change from one contact to another is much less sure: in those spectra it was 0.23 eV off, no better than predicting no change (0.20), and in devices, mostly of thicker flakes that were calculated as one sheet, it was 0.34 eV off against 0.42, a gain that rests on one laboratory's series, with only 5 of 14 large calculated changes measured at half their size or more. One more measured contact gave no result, as its relaxation didn't settle. A later comparison, with one spectrum each of MoSSe, WSSe, PtTe₂, phosphorene, arsenene and PbI₂ (such as that of Sakano et al.), was worse: their hole barriers were 0.38 eV off (0.73 for phosphorene), and a change of channel 0.41 eV, against 0.73 for predicting none. Beyond those, only the dichalcogenides of Mo and W, PtSe₂, InSe and GaSe were compared. The other properties, the metallic compounds and most of the other contacts weren't.", "properties": {"electron barrier": {"bar": "missed, with an error of 0.23 eV in a change of contact in spectra, against 0.20 for predicting no change, though it met the bar in devices and, over all the spectra, for a change of channel", "least_change_taken_as_resolved": "0.45 eV"}, "hole barrier": {"bar": "missed, with an error of 0.23 eV in a change of contact in spectra, against 0.20 for predicting no change, though it met the bar in devices and, over all the spectra, for a change of channel", "least_change_taken_as_resolved": "0.45 eV"}}, "failed": {"a barrier's change between two contacts, against spectra": "an error in a change of 0.23 eV, against a bar of 0.40 and 0.20 for predicting no change, though it beat that against devices"}}, "limits": "This is an ideal, clean and static contact to an undoped sheet, unlike a metal that is evaporated straight onto one. The free sheet's edges are moved rigidly, which leaves out the contact's screening of the gap and the mixing of their states. Barriers read from transistors can be far lower. Only pure Fe, Co and Ni have spin, and no charge density wave is looked for, though a contact's free top layer can relax into one. The sheet can shift one thin slab's work function by up to about 0.3 eV.", "definitions": "The electron barrier is the sheet's conduction edge less the Fermi level, and the hole barrier the Fermi level less its valence edge. The spacing is between the two facing planes of atoms. The work of separation parts the two without letting either relax.", "free_sheet": {"structure": "GaSe type", "lattice_A": [3.75, 3.75], "ionisation_energy_eV": 6.312, "electron_affinity_eV": 3.324}, "values": {"electron_barrier_eV": 1.739, "hole_barrier_eV": 1.249, "work_function_of_slab_underside_eV": 5.224, "vacuum_level_change_on_adding_sheet_eV": -0.159, "rigid_work_of_separation_J_per_m2": 0.247, "spacing_between_outer_planes_A": 3.522}, "cells": [{"contact_thickness": "2 layers", "contact_strains": [-0.0075, -0.0075], "area_A2": 85.26, "weight": 0.659, "values": {"electron_barrier_eV": 1.727, "hole_barrier_eV": 1.261, "work_function_of_slab_underside_eV": 5.199, "vacuum_level_change_on_adding_sheet_eV": -0.145, "rigid_work_of_separation_J_per_m2": 0.247, "spacing_between_outer_planes_A": 3.537}, "largest_force_eV_per_A": 0.035, "structure_from_learned_potential": {"cell_A": [[-1.875, 9.743, 0.0], [-7.5, -6.496, 0.0], [0.0, 0.0, 31.708]], "symbols": ["Ga", "Ga", "Se", "Se", "Ga", "Ga", "Se", "Se", "Ga", "Ga", "Se", "Se", "Ga", "Ga", "Se", "Se", "Ga", "Ga", "Se", "Se", "Ga", "Ga", "Se", "Se", "Ga", "Ga", "Se", "Se", "Se", "Se", "Se", "Se", "Se", "Se", "Se", "Se", "Se", "V", "V", "V", "V", "V", "V", "V", "V", "V", "Se", "Se", "Se", "Se", "Se", "Se", "Se", "Se", "Se", "Se", "Se", "Se", "Se", "Se", "Se", "Se", "Se", "Se", "V", "V", "V", "V", "V", "V", "V", "V", "V", "Se", "Se", "Se", "Se", "Se", "Se", "Se", "Se", "Se"], "positions_A": [[-9.366, -3.101, 23.527], [-9.366, -3.104, 21.082], [-9.369, -0.935, 24.698], [-9.367, -0.94, 19.926], [-11.242, 0.151, 23.527], [-11.242, 0.15, 21.083], [-11.242, 2.312, 24.708], [-11.239, 2.321, 19.925], [-7.496, 0.152, 23.534], [-7.5, 0.151, 21.094], [-7.487, 2.317, 24.705], [-7.503, 2.311, 19.924], [-9.367, 3.396, 23.541], [-9.368, 3.394, 21.099], [-9.368, 5.564, 24.706], [-9.36, 5.551, 19.927], [-3.736, 0.151, 23.534], [-3.734, 0.153, 21.093], [-3.742, 2.318, 24.698], [-3.743, 2.313, 19.918], [-5.618, 3.396, 23.522], [-5.619, 3.394, 21.076], [-5.614, 5.56, 24.696], [-5.612, 5.564, 19.92], [-7.492, 6.639, 23.532], [-7.49, 6.634, 21.09], [-7.491, 8.81, 24.694], [-7.492, 8.811, 19.955], [-1.24, 6.511, 16.437], [-3.751, 4.339, 16.45], [-0.63, 3.266, 16.438], [-6.242, 2.171, 16.44], [-3.126, 1.081, 16.443], [-0.0, 0.01, 16.457], [-5.626, -1.077, 16.409], [-4.38, 7.58, 16.444], [-6.887, 5.424, 16.441], [-1.879, 4.698, 14.875], [-4.371, 2.531, 14.877], [-1.248, 1.446, 14.883], [-6.876, 0.369, 14.86], [-3.746, -0.719, 14.865], [-2.502, 7.946, 14.883], [-6.253, -2.886, 14.862], [-5.001, 5.774, 14.879], [-7.503, 3.61, 14.882], [-7.502, -1.438, 13.308], [-2.496, 2.891, 13.322], [-6.876, -4.692, 13.317], [-4.994, 0.73, 13.31], [-1.867, -0.355, 13.318], [-8.127, 1.814, 13.316], [-4.37, -2.525, 13.311], [-3.124, 6.143, 13.322], [-5.624, 3.973, 13.322], [-1.25, 6.496, 10.125], [-3.75, 4.33, 10.125], [-0.625, 3.248, 10.125], [-6.25, 2.165, 10.125], [-3.125, 1.083, 10.125], [0.0, 0.0, 10.125], [-5.625, -1.083, 10.125], [-4.375, 7.578, 10.125], [-6.875, 5.413, 10.125], [-1.875, 4.691, 8.566], [-4.375, 2.526, 8.566], [-1.25, 1.444, 8.566], [-6.875, 0.361, 8.566], [-3.75, -0.722, 8.566], [-2.5, 7.939, 8.566], [-6.25, -2.887, 8.566], [-5.0, 5.774, 8.566], [-7.5, 3.609, 8.566], [-7.5, -1.444, 7.0], [-2.5, 2.887, 7.0], [-6.875, -4.691, 7.0], [-5.0, 0.722, 7.0], [-1.875, -0.361, 7.0], [-8.126, 1.804, 7.0], [-4.375, -2.526, 7.0], [-3.125, 6.135, 7.0], [-5.625, 3.97, 7.0]]}, "structure_after_dft": {"cell_A": [[-1.875, 9.743, 0.0], [-7.5, -6.496, 0.0], [0.0, 0.0, 31.708]], "symbols": ["Ga", "Ga", "Se", "Se", "Ga", "Ga", "Se", "Se", "Ga", "Ga", "Se", "Se", "Ga", "Ga", "Se", "Se", "Ga", "Ga", "Se", "Se", "Ga", "Ga", "Se", "Se", "Ga", "Ga", "Se", "Se", "Se", "Se", "Se", "Se", "Se", "Se", "Se", "Se", "Se", "V", "V", "V", "V", "V", "V", "V", "V", "V", "Se", "Se", "Se", "Se", "Se", "Se", "Se", "Se", "Se", "Se", "Se", "Se", "Se", "Se", "Se", "Se", "Se", "Se", "V", "V", "V", "V", "V", "V", "V", "V", "V", "Se", "Se", "Se", "Se", "Se", "Se", "Se", "Se", "Se"], "positions_A": [[-9.367, -3.104, 23.521], [-9.367, -3.106, 21.087], [-9.37, -0.939, 24.683], [-9.368, -0.942, 19.929], [-11.242, 0.149, 23.521], [-11.24, 0.151, 21.087], [-11.243, 2.31, 24.691], [-11.238, 2.319, 19.926], [-7.498, 0.15, 23.526], [-7.501, 0.151, 21.096], [-7.49, 2.314, 24.688], [-7.501, 2.313, 19.928], [-9.369, 3.394, 23.53], [-9.368, 3.394, 21.099], [-9.369, 5.56, 24.688], [-9.362, 5.552, 19.93], [-3.736, 0.15, 23.526], [-3.733, 0.154, 21.095], [-3.744, 2.315, 24.683], [-3.745, 2.314, 19.922], [-5.619, 3.394, 23.518], [-5.619, 3.396, 21.083], [-5.614, 5.558, 24.682], [-5.61, 5.564, 19.924], [-7.492, 6.637, 23.525], [-7.488, 6.634, 21.094], [-7.492, 8.807, 24.676], [-7.492, 8.811, 19.958], [-1.243, 6.51, 16.39], [-3.749, 4.337, 16.405], [-0.63, 3.263, 16.39], [-6.239, 2.169, 16.394], [-3.121, 1.08, 16.396], [0.001, 0.007, 16.407], [-5.625, -1.08, 16.369], [-4.379, 7.575, 16.396], [-6.884, 5.417, 16.394], [-1.88, 4.706, 14.824], [-4.364, 2.533, 14.827], [-1.246, 1.448, 14.831], [-6.873, 0.375, 14.818], [-3.741, -0.72, 14.821], [-2.502, 7.95, 14.831], [-6.256, -2.887, 14.818], [-5.004, 5.773, 14.827], [-7.502, 3.61, 14.83], [-7.504, -1.436, 13.268], [-2.497, 2.894, 13.273], [-6.877, -4.692, 13.269], [-4.994, 0.729, 13.269], [-1.871, -0.354, 13.269], [-8.129, 1.812, 13.27], [-4.375, -2.526, 13.269], [-3.13, 6.144, 13.273], [-5.625, 3.971, 13.274], [-1.25, 6.496, 10.173], [-3.75, 4.33, 10.173], [-0.625, 3.248, 10.173], [-6.25, 2.165, 10.173], [-3.125, 1.083, 10.173], [0.0, 0.0, 10.173], [-5.625, -1.083, 10.173], [-4.375, 7.578, 10.173], [-6.875, 5.413, 10.173], [-1.875, 4.691, 8.62], [-4.375, 2.526, 8.62], [-1.25, 1.444, 8.62], [-6.875, 0.361, 8.62], [-3.75, -0.722, 8.62], [-2.5, 7.939, 8.62], [-6.25, -2.887, 8.62], [-5.0, 5.774, 8.62], [-7.5, 3.609, 8.62], [-7.5, -1.444, 7.047], [-2.5, 2.887, 7.047], [-6.875, -4.691, 7.047], [-5.0, 0.722, 7.047], [-1.875, -0.361, 7.047], [-8.126, 1.804, 7.047], [-4.375, -2.526, 7.047], [-3.125, 6.135, 7.047], [-5.625, 3.97, 7.047]]}}, {"contact_thickness": "2 layers", "contact_strains": [0.0145, 0.0145], "area_A2": 158.34, "weight": 0.341, "values": {"electron_barrier_eV": 1.762, "hole_barrier_eV": 1.226, "work_function_of_slab_underside_eV": 5.273, "vacuum_level_change_on_adding_sheet_eV": -0.184, "rigid_work_of_separation_J_per_m2": 0.248, "spacing_between_outer_planes_A": 3.492}, "largest_force_eV_per_A": 0.038, "structure_from_learned_potential": {"cell_A": [[-3.75, 12.991, 0.0], [-9.376, -9.743, 0.0], [0.0, 0.0, 31.529]], "symbols": ["Ga", "Ga", "Se", "Se", "Ga", "Ga", "Se", "Se", "Ga", "Ga", "Se", "Se", "Ga", "Ga", "Se", "Se", "Ga", "Ga", "Se", "Se", "Ga", "Ga", "Se", "Se", "Ga", "Ga", "Se", "Se", "Ga", "Ga", "Se", "Se", "Ga", "Ga", "Se", "Se", "Ga", "Ga", "Se", "Se", "Ga", "Ga", "Se", "Se", "Ga", "Ga", "Se", "Se", "Ga", "Ga", "Se", "Se", "Se", "Se", "Se", "Se", "Se", "Se", "Se", "Se", "Se", "Se", "Se", "Se", "Se", "Se", "Se", "Se", "V", "V", "V", "V", "V", "V", "V", "V", "V", "V", "V", "V", "V", "V", "V", "V", "Se", "Se", "Se", "Se", "Se", "Se", "Se", "Se", "Se", "Se", "Se", "Se", "Se", "Se", "Se", "Se", "Se", "Se", "Se", "Se", "Se", "Se", "Se", "Se", "Se", "Se", "Se", "Se", "Se", "Se", "Se", "Se", "V", "V", "V", "V", "V", "V", "V", "V", "V", "V", "V", "V", "V", "V", "V", "V", "Se", "Se", "Se", "Se", "Se", "Se", "Se", "Se", "Se", "Se", "Se", "Se", "Se", "Se", "Se", "Se"], "positions_A": [[-13.728, -1.34, 23.35], [-13.735, -1.339, 20.905], [-13.721, 0.826, 24.52], [-13.723, 0.824, 19.736], [-15.599, 1.904, 23.351], [-15.594, 1.9, 20.906], [-15.591, 4.07, 24.523], [-15.582, 4.074, 19.759], [-17.472, 5.148, 23.36], [-17.465, 5.143, 20.92], [-17.474, 7.32, 24.521], [-17.477, 7.318, 19.782], [-11.848, 1.906, 23.345], [-11.846, 1.906, 20.897], [-11.845, 4.069, 24.521], [-11.843, 4.076, 19.738], [-13.717, 5.157, 23.353], [-13.711, 5.164, 20.909], [-13.719, 7.322, 24.525], [-13.722, 7.338, 19.756], [-15.596, 8.406, 23.359], [-15.597, 8.414, 20.918], [-15.6, 10.573, 24.522], [-15.609, 10.575, 19.749], [-9.972, 5.156, 23.351], [-9.976, 5.155, 20.906], [-9.973, 7.318, 24.529], [-9.978, 7.32, 19.739], [-11.844, 8.404, 23.354], [-11.843, 8.41, 20.909], [-11.849, 10.568, 24.528], [-11.842, 10.57, 19.738], [-13.722, 11.646, 23.348], [-13.722, 11.65, 20.902], [-13.725, 13.813, 24.518], [-13.721, 13.809, 19.735], [-6.229, 5.155, 23.36], [-6.238, 5.151, 20.92], [-6.225, 7.322, 24.526], [-6.238, 7.311, 19.752], [-8.102, 8.402, 23.355], [-8.107, 8.4, 20.91], [-8.095, 10.566, 24.529], [-8.091, 10.559, 19.74], [-9.972, 11.642, 23.355], [-9.966, 11.636, 20.911], [-9.974, 13.81, 24.524], [-9.958, 13.8, 19.757], [-11.848, 14.891, 23.35], [-11.846, 14.884, 20.905], [-11.852, 17.058, 24.524], [-11.852, 17.05, 19.753], [-2.814, 9.737, 16.298], [-5.144, 7.304, 16.274], [-1.876, 6.476, 16.271], [-7.489, 4.883, 16.271], [-4.22, 4.059, 16.234], [-0.954, 3.232, 16.265], [-9.848, 2.445, 16.296], [-6.573, 1.643, 16.265], [-3.306, 0.818, 16.261], [-0.018, -0.004, 16.294], [-8.915, -0.812, 16.3], [-5.642, -1.614, 16.301], [-2.354, -2.433, 16.299], [-7.979, -4.072, 16.305], [-4.685, -4.869, 16.307], [-7.035, -7.311, 16.3], [-3.271, 7.851, 14.741], [-5.63, 5.423, 14.718], [-2.338, 4.594, 14.715], [-7.991, 2.987, 14.738], [-4.703, 2.16, 14.711], [-1.413, 1.332, 14.733], [-10.317, 0.542, 14.76], [-7.045, -0.275, 14.752], [-3.768, -1.1, 14.75], [-4.226, 11.084, 14.757], [-9.366, -2.712, 14.755], [-6.101, -3.524, 14.771], [-6.57, 8.661, 14.758], [-8.436, -5.962, 14.754], [-8.917, 6.235, 14.758], [-11.263, 3.786, 14.758], [-10.772, -1.353, 13.222], [-3.744, 5.96, 13.198], [-9.83, -4.604, 13.212], [-6.108, 3.523, 13.196], [-2.813, 2.695, 13.194], [-8.907, -7.855, 13.218], [-8.447, 1.082, 13.22], [-5.169, 0.256, 13.209], [-1.883, -0.559, 13.218], [-11.724, 1.891, 13.229], [-7.499, -2.171, 13.227], [-4.228, -2.985, 13.226], [-4.69, 9.2, 13.222], [-6.564, -5.41, 13.227], [-7.041, 6.777, 13.214], [-9.388, 4.339, 13.22], [-2.813, 9.743, 10.071], [-5.157, 7.308, 10.071], [-1.875, 6.496, 10.071], [-7.5, 4.872, 10.071], [-4.219, 4.06, 10.071], [-0.938, 3.248, 10.071], [-9.844, 2.436, 10.071], [-6.563, 1.624, 10.071], [-3.282, 0.812, 10.071], [0.0, 0.0, 10.071], [-8.907, -0.812, 10.071], [-5.625, -1.624, 10.071], [-2.344, -2.436, 10.071], [-7.969, -4.06, 10.071], [-4.688, -4.872, 10.071], [-7.032, -7.308, 10.071], [-3.282, 7.849, 8.541], [-5.625, 5.413, 8.541], [-2.344, 4.601, 8.541], [-7.969, 2.977, 8.541], [-4.688, 2.165, 8.541], [-1.406, 1.353, 8.541], [-10.313, 0.541, 8.541], [-7.032, -0.271, 8.541], [-3.75, -1.083, 8.541], [-4.219, 11.097, 8.541], [-9.376, -2.706, 8.541], [-6.094, -3.518, 8.541], [-6.563, 8.661, 8.541], [-8.438, -5.954, 8.541], [-8.907, 6.225, 8.541], [-11.251, 3.789, 8.541], [-10.782, -1.353, 7.0], [-3.75, 5.954, 7.0], [-9.844, -4.601, 7.0], [-6.094, 3.518, 7.0], [-2.813, 2.706, 7.0], [-8.907, -7.849, 7.0], [-8.438, 1.083, 7.0], [-5.157, 0.271, 7.0], [-1.875, -0.541, 7.0], [-11.72, 1.895, 7.0], [-7.5, -2.165, 7.0], [-4.219, -2.977, 7.0], [-4.688, 9.202, 7.0], [-6.563, -5.413, 7.0], [-7.032, 6.766, 7.0], [-9.376, 4.33, 7.0]]}, "structure_after_dft": {"cell_A": [[-3.75, 12.991, 0.0], [-9.376, -9.743, 0.0], [0.0, 0.0, 31.529]], "symbols": ["Ga", "Ga", "Se", "Se", "Ga", "Ga", "Se", "Se", "Ga", "Ga", "Se", "Se", "Ga", "Ga", "Se", "Se", "Ga", "Ga", "Se", "Se", "Ga", "Ga", "Se", "Se", "Ga", "Ga", "Se", "Se", "Ga", "Ga", "Se", "Se", "Ga", "Ga", "Se", "Se", "Ga", "Ga", "Se", "Se", "Ga", "Ga", "Se", "Se", "Ga", "Ga", "Se", "Se", "Ga", "Ga", "Se", "Se", "Se", "Se", "Se", "Se", "Se", "Se", "Se", "Se", "Se", "Se", "Se", "Se", "Se", "Se", "Se", "Se", "V", "V", "V", "V", "V", "V", "V", "V", "V", "V", "V", "V", "V", "V", "V", "V", "Se", "Se", "Se", "Se", "Se", "Se", "Se", "Se", "Se", "Se", "Se", "Se", "Se", "Se", "Se", "Se", "Se", "Se", "Se", "Se", "Se", "Se", "Se", "Se", "Se", "Se", "Se", "Se", "Se", "Se", "Se", "Se", "V", "V", "V", "V", "V", "V", "V", "V", "V", "V", "V", "V", "V", "V", "V", "V", "Se", "Se", "Se", "Se", "Se", "Se", "Se", "Se", "Se", "Se", "Se", "Se", "Se", "Se", "Se", "Se"], "positions_A": [[-13.73, -1.341, 23.344], [-13.735, -1.337, 20.912], [-13.722, 0.824, 24.503], [-13.724, 0.825, 19.743], [-15.599, 1.903, 23.345], [-15.594, 1.902, 20.912], [-15.591, 4.068, 24.508], [-15.584, 4.075, 19.766], [-17.472, 5.148, 23.357], [-17.466, 5.145, 20.928], [-17.475, 7.317, 24.51], [-17.477, 7.317, 19.785], [-11.848, 1.904, 23.338], [-11.846, 1.905, 20.905], [-11.845, 4.067, 24.505], [-11.843, 4.074, 19.745], [-13.717, 5.156, 23.348], [-13.71, 5.16, 20.916], [-13.721, 7.32, 24.51], [-13.721, 7.333, 19.765], [-15.599, 8.404, 23.355], [-15.598, 8.411, 20.926], [-15.603, 10.572, 24.506], [-15.61, 10.573, 19.758], [-9.973, 5.153, 23.344], [-9.974, 5.154, 20.911], [-9.974, 7.315, 24.511], [-9.976, 7.319, 19.746], [-11.845, 8.402, 23.349], [-11.841, 8.408, 20.917], [-11.851, 10.566, 24.51], [-11.845, 10.568, 19.747], [-13.724, 11.645, 23.342], [-13.723, 11.648, 20.909], [-13.727, 13.81, 24.503], [-13.722, 13.808, 19.744], [-6.229, 5.152, 23.355], [-6.235, 5.151, 20.926], [-6.227, 7.32, 24.51], [-6.237, 7.313, 19.759], [-8.103, 8.4, 23.348], [-8.106, 8.4, 20.916], [-8.096, 10.564, 24.511], [-8.093, 10.561, 19.748], [-9.972, 11.641, 23.349], [-9.968, 11.637, 20.917], [-9.974, 13.807, 24.51], [-9.962, 13.801, 19.765], [-11.848, 14.889, 23.346], [-11.848, 14.883, 20.915], [-11.853, 17.054, 24.508], [-11.852, 17.048, 19.761], [-2.807, 9.738, 16.283], [-5.138, 7.305, 16.254], [-1.867, 6.477, 16.25], [-7.49, 4.886, 16.25], [-4.218, 4.058, 16.21], [-0.951, 3.227, 16.242], [-9.849, 2.447, 16.279], [-6.574, 1.644, 16.241], [-3.305, 0.813, 16.237], [-0.017, -0.009, 16.274], [-8.911, -0.808, 16.282], [-5.64, -1.616, 16.283], [-2.35, -2.437, 16.282], [-7.974, -4.072, 16.288], [-4.682, -4.869, 16.292], [-7.036, -7.312, 16.284], [-3.256, 7.863, 14.722], [-5.629, 5.438, 14.701], [-2.322, 4.597, 14.697], [-8.002, 2.998, 14.718], [-4.708, 2.157, 14.693], [-1.408, 1.32, 14.712], [-10.313, 0.55, 14.734], [-7.048, -0.274, 14.732], [-3.769, -1.11, 14.732], [-4.222, 11.08, 14.735], [-9.35, -2.706, 14.737], [-6.098, -3.522, 14.754], [-6.568, 8.666, 14.74], [-8.428, -5.961, 14.736], [-8.922, 6.246, 14.74], [-11.266, 3.79, 14.736], [-10.767, -1.349, 13.2], [-3.741, 5.964, 13.182], [-9.825, -4.6, 13.191], [-6.112, 3.528, 13.18], [-2.812, 2.695, 13.178], [-8.908, -7.854, 13.196], [-8.448, 1.087, 13.198], [-5.171, 0.254, 13.188], [-1.885, -0.565, 13.196], [-11.726, 1.893, 13.206], [-7.496, -2.17, 13.202], [-4.23, -2.988, 13.203], [-4.689, 9.2, 13.201], [-6.566, -5.406, 13.203], [-7.045, 6.781, 13.193], [-9.395, 4.346, 13.199], [-2.813, 9.743, 10.09], [-5.157, 7.308, 10.09], [-1.875, 6.496, 10.09], [-7.5, 4.872, 10.09], [-4.219, 4.06, 10.09], [-0.938, 3.248, 10.09], [-9.844, 2.436, 10.09], [-6.563, 1.624, 10.09], [-3.282, 0.812, 10.09], [0.0, 0.0, 10.09], [-8.907, -0.812, 10.09], [-5.625, -1.624, 10.09], [-2.344, -2.436, 10.09], [-7.969, -4.06, 10.09], [-4.688, -4.872, 10.09], [-7.032, -7.308, 10.09], [-3.282, 7.849, 8.561], [-5.625, 5.413, 8.561], [-2.344, 4.601, 8.561], [-7.969, 2.977, 8.561], [-4.688, 2.165, 8.561], [-1.406, 1.353, 8.561], [-10.313, 0.541, 8.561], [-7.032, -0.271, 8.561], [-3.75, -1.083, 8.561], [-4.219, 11.097, 8.561], [-9.376, -2.706, 8.561], [-6.094, -3.518, 8.561], [-6.563, 8.661, 8.561], [-8.438, -5.954, 8.561], [-8.907, 6.225, 8.561], [-11.251, 3.789, 8.561], [-10.782, -1.353, 7.019], [-3.75, 5.954, 7.019], [-9.844, -4.601, 7.019], [-6.094, 3.518, 7.019], [-2.813, 2.706, 7.019], [-8.907, -7.849, 7.019], [-8.438, 1.083, 7.019], [-5.157, 0.271, 7.019], [-1.875, -0.541, 7.019], [-11.72, 1.895, 7.019], [-7.5, -2.165, 7.019], [-4.219, -2.977, 7.019], [-4.688, 9.202, 7.019], [-6.563, -5.413, 7.019], [-7.032, 6.766, 7.019], [-9.376, 4.33, 7.019]]}}], "run_times": ["starting structure from the learned potential PET-MAD, 2 runs (82 to 148 atoms): 31 to 33 s each on 16 vCPUs (AMD EPYC).", "r²SCAN+rVV10 relaxation in our DFT code (82 atoms): 655 s on 16 vCPUs (Intel Xeon).", "r²SCAN+rVV10 single point in our DFT code, 2 runs (82 to 148 atoms): 143 to 597 s each on 60 vCPUs (AMD EPYC, Intel Xeon).", "r²SCAN+rVV10 single points on the whole and its two parts in our DFT code (82 atoms): 194 s on 16 vCPUs (Intel Xeon).", "r²SCAN+rVV10 relaxation in our DFT code (148 atoms): 634 s on 60 vCPUs (AMD EPYC).", "r²SCAN+rVV10 single points on the whole and its two parts in our DFT code (148 atoms): 239 s on 60 vCPUs (AMD EPYC)."]}